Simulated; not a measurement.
{"formula": "EuS", "space_group": "Pm-3m", "property": "Mössbauer parameters", "of": {"nucleus": "151Eu"}, "method": {"name": "r²SCAN", "program": "dft", "known_error": "In our tests its isomer shifts missed 26 measured ones by 1.3 mm/s on average, of a range of 14."}, "notes": ["The parameters are for atoms at rest. Velocities are for the γ ray of 21.54 keV.", "The isomer shift is against EuF₃, from the density at the nucleus by a straight line that is fitted to the measured shifts of 26 sites. It spreads the shifts of Eu(II) about half as widely again as they are measured. For Eu(III) it has held only in oxides and a fluoride. Beside Cl and Br, r²SCAN left that ion partly divalent, and its shift 4 mm/s too low.", "In a metal, Eu that is really trivalent or of intermediate valence can come out too nearly divalent, with a shift that is several mm/s too low.", "The remaining notes are on the crystal's structure and ground state.", "r²SCAN can make the volume of a compound of divalent Eu 5% too small.", "r²SCAN can choose the wrong magnetic order in a metal."], "caution": "The crystal's structure or ground state is in some doubt; see the notes after the results.", "structure": {"cell": {"a": 3.581}, "sites": [["Eu", "1a", 0, 0, 0], ["S", "1b", 0.5, 0.5, 0.5]], "relaxed_in": "r²SCAN", "starting_structure": "a calculated one from the Open Quantum Materials Database"}, "values": {"sites": {"Eu": {"isomer_shift_mm_per_s": -11.6, "quadrupole_coupling_mm_per_s": 0}}}, "ground_state": {"method": "r²SCAN", "program": "dft", "energy_above_hull_meV_per_atom": 334, "magnetic_order": "ferromagnetic"}, "notes_on_the_results": {"notes": ["No hyperfine field is given, since in our tests at Eu and Gd its contact part was 3 to 8 times the whole measured field.", "The remaining notes are on the crystal's structure and ground state.", "The crystal lies 334 meV per atom above another structure of this formula, a measured one (COD 8104348) in space group Fm-3m.", "r²SCAN puts europium's filled 4f states too high, which often closes a gap, and then makes its magnetic order unreliable. In that functional the crystal's electrons nearly fill whole bands, so the real one may well be a semiconductor."]}, "run_times": {"this_property": ["r²SCAN single point with electric field gradients, 2 runs (2 atoms, spin-polarised): 59 s (8,788 k-points) and 2.0 min (21,296 k-points) on 4 vCPUs (Intel Xeon)."]}}